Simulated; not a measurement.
{"formula": "Y2Ni4Sn3", "space_group": "Cmce", "property": "optical response and colour of a metal", "method": {"name": "r²SCAN", "program": "dft", "known_error": "In our tests on 21 metals, its reflectance near 633 nm missed the measured one by 4 percentage points in the median, but by 19 to 28 in copper, TiN and AuAl₂, and in an earlier test by 38 in VN."}, "notes": ["The spectrum is that of independent particles, without local fields or spin–orbit coupling. The free electrons' damping isn't calculated, but taken as 0.1 eV. The transitions between bands are smeared by 0.1 eV, and their lifetimes, which would smooth peaks and dips, are left out.", "A reflectance is a flat surface's at normal incidence, and the colour is that of its mirror reflection in daylight. They and ε are means over polarisations. The film is free-standing and has that mean ε, and the sunlight is AM1.5G. The sphere is far smaller than the wavelength, and a value for a range is a mean over photon energy.", "The lowest plasmon is taken as the first energy at which ε₁ rises through zero with an ε₂ under 2, or under 5 if that zero is sharp. The strongest peak of energy loss can lie far higher. Over 8 eV ε₁ often grazes zero, so the plasmon can be many eV wide, and another zero could have counted. Its energy hasn't been tested against measurement."], "structure": {"cell": {"a": 5.885, "b": 15.902, "c": 6.914}, "sites": [["Y", "8f", 0, 0.1025, 0.4137], ["Ni", "8e", 0.25, 0.4257, 0.25], ["Ni", "8f", 0, 0.1636, 0.0085], ["Sn", "4a", 0, 0, 0], ["Sn", "8e", 0.25, 0.2615, 0.25]], "relaxed_in": "r²SCAN", "starting_structure": "a calculated one from the Alexandria database"}, "values": {"unscreened_plasma_energy_of_free_electrons_eV": 3.07, "least_unscreened_plasma_energy_over_polarisations_eV": 2.94, "polarisation_of_plasmon_and_onset": "along a", "lowest_plasmon_eV": 14.19, "interband_onset_eV": null, "reflectance_percent": {"450 nm": 45, "550 nm": 46, "633 nm": 49, "650 nm": 50}, "permittivity_at_633_nm": {"ε1": -0.65, "ε2": 14}, "interband_ε2": {"0.5 eV": 74, "0.75 eV": 50, "1 eV": 35, "1.25 eV": 29, "1.5 eV": 20, "2 eV": 14, "3 eV": 12, "5 eV": 9.3}, "plasmonic_quality_−ε1/ε2_at_633_nm": 0.04, "colour_CIELAB": {"L*": 74, "a*": 2, "b*": 2, "C*": 3}, "sunlight_absorbed_by_an_opaque_piece_percent": 44, "daylight_through_a_10_nm_film_percent": 32, "width_of_hyperbolic_range_eV": 0.0, "absorption_of_a_small_sphere_in_water_um2_per_um3": {"400 to 700 nm": 18, "700 to 1350 nm": 6.3}, "mean_interband_ε2_from_800_to_2500_nm": 39}, "ground_state": {"method": "r²SCAN", "program": "dft", "energy_above_hull_meV_per_atom": 89, "magnetic_order": "none"}, "notes_on_the_results": {"notes": ["The free electrons' plasma energy is 3.07 eV (3.3 along a, 3.0 along b and 2.9 along c). The plasmon is given for light polarised along a, where the crystal conducts best. That polarisation's ε₁ first rises through zero at 1.94 eV, but with an ε₂ of 14 that is too damped to count as a plasmon. The lowest zero that is sharp, or has little loss, is the plasmon at 14.19 eV.", "For light polarised along a, the ε₂ of the transitions between bands is already over 1 at 0.3 eV, the lowest energy that is looked at, so no onset is given. A clear window, in which it stays under 1 just above the plasmon, is looked for only where the plasmon lies under 5 eV.", "At 633 nm, by axis, ε is 0.11 + 14i along a, −0.77 + 13i along b and −1.3 + 16i along c. Depending on the polarisation, it reflects 48% along a, 48% along b and 52% along c, a contrast of 4 points.", "The absorption of a small sphere of it in water has no strong, clear peak between 0.5 and 5 eV, but rises to 55 μm² per μm³ by 5 eV. The sphere's plasmon needs ε₁ near −3.5 and a small ε₂.", "From 1.94 eV to 2.42 eV, ε₁ is negative for one polarisation and positive for another, and that is the widest of several such stretches. But to count as hyperbolic it has to be larger in size than ε₂ in both, and no such range is 0.05 eV wide. Within that stretch it comes nearest at 2.08 eV, where ε is 1.2 + 13i along a, 0.78 + 13i along b and −1.3 + 16i along c."]}, "run_times": {"this_property": ["r²SCAN single point with independent-particle optics (18 atoms, 200 k-points, 100-point k-mesh for the optics, 293 bands, k·p interpolation between the k-points): 2.6 min on 16 vCPUs (Intel Xeon)."]}}